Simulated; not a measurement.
{"formula": "SrNiPt2Ga4", "space_group": "R-3m", "property": "relaxed structure and formation energy", "method": {"name": "r²SCAN", "program": "our DFT code", "known_error": "On alloys and other crystals with few anions or none in our tests, it missed measured formation enthalpies by 0.05 eV per atom and volumes by 1.5% on average. Its competing phases and elements may have used any of our builds. Put on one zero, their energies agreed within 0.13 meV per atom in nine of ten, but about one magnetic run in fifty ended in another state."}, "notes": ["A learned potential took the relaxation's first steps, and DFT finished it. No distortion of lower symmetry was looked for, except any that an order of spins or orbitals brings, so the crystal may be unstable against one.", "The values with spin–orbit coupling rest on a further run, with no atom moved. All the others leave it out. In our tests on six compounds, our DFT code and VASP differed by 0.01 eV per atom on average in the coupling's effect on the formation energy.", "The hull is built from a list of measured and predicted phases of these elements, in the same method. Most of those were relaxed by a learned potential and then loosely by DFT, which in a few left the potential's cell as it was.", "In our tests the cohesive energies of 22 transition metals missed by 0.4 eV per atom on average, and a compound carries its elements' errors in proportion.", "The states at the Fermi level are averaged over about 0.1 eV.", "A label such as Ga1 counts that element's sites, in the structure's order.", "Our list of phases has no other structure of this formula, so none was compared."], "values": {"formation_energy_eV_per_atom": -0.637, "energy_above_hull_meV_per_atom": 107, "cohesive_energy_eV_per_atom": 4.28, "band_gap_eV": 0.0, "states_at_fermi_level_per_eV_per_atom": 0.31, "unenhanced_sommerfeld_coefficient_mJ_per_K2_per_mol_of_atoms": 0.73, "density_g_per_cm3": 9.44, "volume_Å3_per_atom": 17.92, "magnetic_order": "none", "formation_energy_with_spin_orbit_eV_per_atom": -0.622, "band_gap_with_spin_orbit_eV": 0.0, "states_at_fermi_level_with_spin_orbit_per_eV_per_atom": 0.32, "dimensions_of_bonding": 3, "is_polar": false, "nearest_neighbours_Å": {"Ni–Ga": 2.55, "Pt–Ga": 2.57, "Sr–Ga": 3.21}, "neighbours": {"Sr": "6 Ga at 3.21 Å [octahedron, angles 83 to 97°]", "Ni": "8 Ga (2 at 2.55 and 6 at 2.59 Å) and 6 Pt at 3.00 Å", "Pt": "7 Ga (3 at 2.57 and 4 at 2.60 Å) and 3 Ni at 3.00 Å", "Ga1": "3 Ni at 2.59 Å, 4 Pt at 2.60 Å and 6 Ga (3 at 2.97 and 3 at 2.99 Å)", "Ga2": "1 Ni at 2.55 Å, 3 Pt at 2.57 Å, 3 Ga at 2.97 Å and 3 Sr at 3.21 Å"}, "shortest_distances_of_other_pairs_Å": {"Sr–Pt": 3.78}, "lowest_mixture_of_other_formulas": [{"formula": "SrPt2Ga2", "space_group": "P4/nmm", "share_of_atoms": 0.391, "formation_energy_eV_per_atom": -0.935, "structure_is_from": "Alexandria"}, {"formula": "Ni2Ga3", "space_group": "P-3m1", "share_of_atoms": 0.312, "formation_energy_eV_per_atom": -0.426, "structure_is_from": "the Materials Project"}, {"formula": "Sr2Pt3Ga5", "space_group": "Ibam", "share_of_atoms": 0.156, "formation_energy_eV_per_atom": -0.857, "structure_is_from": "Alexandria"}, {"formula": "SrPt3Ga5", "space_group": "Pnma", "share_of_atoms": 0.141, "formation_energy_eV_per_atom": -0.788, "structure_is_by_analogy": true}], "energy_above_that_mixture_meV_per_atom": 107}, "structure": {"cell": {"a": 4.23, "c": 27.765}, "sites": [["Sr", "3a", 0, 0, 0], ["Ni", "3b", 0, 0, 0.5], ["Pt", "6c", 0, 0, 0.2293], ["Ga", "6c", 0, 0, 0.1357], ["Ga", "6c", 0, 0, 0.4082]], "relaxed_in": "r²SCAN", "before_relaxation": {"source": "a calculated one from the Alexandria database", "space_group": "R-3m", "cell": {"a": 4.276, "c": 27.897}, "sites": [["Sr", "3a", 0, 0, 0], ["Ni", "3b", 0, 0, 0.5], ["Pt", "6c", 0, 0, 0.2302], ["Ga", "6c", 0, 0, 0.1356], ["Ga", "6c", 0, 0, 0.4071]]}}, "notes_on_the_results": {"notes": ["The formation energy is relative to fcc Sr (ferromagnetic in r²SCAN, unlike the real metal; the moments lower that metal by about 8 meV per Sr atom), ferromagnetic fcc Ni, fcc Pt and α-Ga.", "No lower state came from starting with parallel or opposed spins."]}, "run_times": {"relaxation_and_ground_state": ["The learned potential PET-OMat, first guess at the structure, which DFT may not use (8 atoms): 9 s on 4 vCPUs (AMD EPYC).", "Our DFT code, r²SCAN single point, 7 runs (8 atoms): from 8 s (392 k-points, light settings) to 37 s (338 k-points, spin-polarised, light settings) on 4 vCPUs (Intel Xeon), summing to 2.7 min.", "Our DFT code, r²SCAN single point, 3 runs (16 atoms, spin-polarised, light settings): from 9 s (169 k-points) to 22 s (196 k-points) on 16 vCPUs (AMD EPYC), summing to 45 s.", "Our DFT code, r²SCAN relaxation (8 atoms, 338 k-points, 6 steps): 9 s on 16 vCPUs (AMD EPYC).", "Our DFT code, r²SCAN single point with band energies (8 atoms, 392 k-points, bands at 180 k-points): 7 s on 16 vCPUs (AMD EPYC).", "Our DFT code, r²SCAN single point with density of states (8 atoms, 196 k-points, 1,568-point k-mesh for the density of states): 37 s on 4 vCPUs (Intel Xeon).", "Our DFT code, r²SCAN+SOC single point with density of states (8 atoms, 196 k-points, 1,568-point k-mesh for the density of states): 15 s on 16 vCPUs (AMD EPYC).", "Together these used 34 vCPU-minutes."]}}